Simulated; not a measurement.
{"formula": "Ni4GeB", "space_group": "C2/c", "property": "optical response and colour of a metal", "method": {"name": "r²SCAN", "program": "dft", "known_error": "In our tests on 21 metals, its reflectance near 633 nm missed the measured one by 4 percentage points in the median, but by 19 to 28 in copper, TiN and AuAl₂, and in an earlier test by 38 in VN."}, "notes": ["The spectrum is that of independent particles, without local fields or spin–orbit coupling. The free electrons' damping isn't calculated, but taken as 0.1 eV. The transitions between bands are smeared by 0.1 eV, and their lifetimes, which would smooth peaks and dips, are left out.", "A reflectance is a flat surface's at normal incidence, and the colour is that of its mirror reflection in daylight. They and ε are means over polarisations. The film is free-standing and has that mean ε, and the sunlight is AM1.5G. The sphere is far smaller than the wavelength, and a value for a range is a mean over photon energy.", "The lowest plasmon is taken as the first energy at which ε₁ rises through zero with an ε₂ under 2, or under 5 if that zero is sharp. The strongest peak of energy loss can lie far higher. Over 8 eV ε₁ often grazes zero, so the plasmon can be many eV wide, and another zero could have counted. Its energy hasn't been tested against measurement."], "values": {"unscreened_plasma_energy_of_free_electrons_eV": 4.36, "least_unscreened_plasma_energy_over_polarisations_eV": 4.04, "polarisation_of_plasmon_and_onset": "in the direction in which the crystal conducts best", "lowest_plasmon_eV": 20.63, "interband_onset_eV": null, "reflectance_percent": {"450 nm": 44, "550 nm": 56, "633 nm": 60, "650 nm": 61}, "permittivity_at_633_nm": {"ε1": -7.2, "ε2": 17}, "interband_ε2": {"0.5 eV": 65, "0.75 eV": 53, "1 eV": 34, "1.25 eV": 29, "1.5 eV": 22, "2 eV": 16, "3 eV": 9.9, "5 eV": 8.4}, "plasmonic_quality_−ε1/ε2_at_633_nm": 0.43, "colour_CIELAB": {"L*": 79, "a*": 0, "b*": 11, "C*": 11}, "sunlight_absorbed_by_an_opaque_piece_percent": 39, "daylight_through_a_10_nm_film_percent": 31, "width_of_hyperbolic_range_eV": 0.0, "absorption_of_a_small_sphere_in_water_um2_per_um3": {"400 to 700 nm": 21, "700 to 1350 nm": 5.3}, "mean_interband_ε2_from_800_to_2500_nm": 39}, "structure": {"cell": {"a": 6.456, "b": 9.687, "c": 4.182, "beta": 109.4}, "sites": [["Ni", "8f", 0.1116, 0.1701, 0.0647], ["Ni", "8f", 0.2171, 0.4219, 0.3511], ["Ge", "4e", 0, 0.6285, 0.25], ["B", "4e", 0, 0.9973, 0.25]], "relaxed_in": "r²SCAN", "starting_structure": "a calculated one from the Alexandria database"}, "ground_state": {"method": "r²SCAN", "program": "dft", "energy_above_hull_meV_per_atom": 45, "magnetic_order": "none"}, "notes_on_the_results": {"notes": ["The free electrons' plasma energy is 4.36 eV (4.8 at 30° from c, 4.2 at 49° from a and 4.0 along b). The plasmon is given for light polarised in the direction in which the crystal conducts best. That polarisation's ε₁ first rises through zero at 2.71 eV, but with an ε₂ of 9.2 that is too damped to count as a plasmon. The lowest zero that is sharp, or has little loss, is the plasmon at 20.63 eV.", "For light polarised in the direction in which the crystal conducts best, the ε₂ of the transitions between bands is already over 1 at 0.3 eV, the lowest energy that is looked at, so no onset is given. A clear window, in which it stays under 1 just above the plasmon, is looked for only where the plasmon lies under 5 eV.", "At 633 nm, depending on the polarisation, the reflectance runs from 56 to 65%, a contrast of 9 points.", "The absorption of a small sphere of it in water has no strong, clear peak between 0.5 and 5 eV, but rises to 45 μm² per μm³ by 5 eV. The sphere's plasmon needs ε₁ near −3.5 and a small ε₂.", "From 5.19 eV to 7.00 eV, ε₁ is negative for one polarisation and positive for another, and that is the widest of several such stretches. But to count as hyperbolic it has to be larger in size than ε₂ in both, and no such range is 0.05 eV wide. Within that stretch it comes nearest at 5.68 eV, where ε is −1.7 + 7.8i along b and 2.3 + 7.3i at 7° from c."]}, "run_times": {"this_property": ["r²SCAN single point with independent-particle optics (12 atoms, 480 k-points, 240-point k-mesh for the optics, 174 bands, k·p interpolation between the k-points): 68 s on 16 vCPUs (AMD EPYC)."]}}